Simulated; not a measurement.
{"series": "Capture at the (+1/0) level of Ga_Al in α-Al₂O₃, alone and with a neighbouring defect", "what_changes": "the neighbour", "about": "These values are gathered from the members' own records, and the series may have further members that aren't given here. A pair of members is compared in the methods that have both. The methods disagree on it if two put it in opposite orders, each by more than any stated margin, and it's otherwise too close to tell if one is within that margin. Signs are counted likewise. A percentage is null where the mean size is within the margin. Agreement between methods doesn't show that they're right.", "quantities": [{"quantity": "the level above the valence band, in eV", "methods_and_checks": ["DFT, in supercells of 120 to 224 sites, with the screened hybrid HSE06, r²SCAN with 1/ε∞ of exact exchange (DD-r²SCAN), the middle-range hybrid HISS and plain r²SCAN. Each has its own band edges and its own curves, along the line between the two charges' minima. A small v is a vacancy. HSE06's levels passed their lab check, missing 55 measured ones, mostly in Si, Ge and GaN, by 0.13 eV on average (10% of the gap), while HISS's and r²SCAN's failed it. HSE06's differences within a host missed by 0.14 eV, nearly their own mean size, its only three in oxides were about 0.4 eV too shallow, and no gate oxide or silicon nitride was checked."], "members": [{"member": "Ga_Al", "HSE06": 0.18, "DD-r²SCAN": 1.16, "HISS": 0.63}, {"member": "Ga_Al–v_Al", "note": "Its own record has further notes.", "HSE06": 0.99, "DD-r²SCAN": 2.06, "HISS": 1.5, "r²SCAN": 0.34}, {"member": "Ga_Al–v_O", "note": "+1 is never the stable charge.", "HSE06": 3.21, "DD-r²SCAN": 4.41, "HISS": 3.91, "r²SCAN": 2.43}, {"member": "C_Al–Ga_Al", "note": "0 is never the stable charge. Its own record has further notes. In C_Al–Ga_Al(0), C has left its site.", "HSE06": 4.78, "DD-r²SCAN": 5.75, "HISS": 5.4, "r²SCAN": 3.86}, {"member": "C_O–Ga_Al", "note": "+1 is never the stable charge. Its own record has further notes.", "HSE06": 2.87, "DD-r²SCAN": 3.73, "HISS": 3.39, "r²SCAN": 1.9}, {"member": "Ga_Al–N_O", "note": "Its own record has further notes.", "HSE06": 1.31, "DD-r²SCAN": 2.05, "HISS": 1.76, "r²SCAN": 0.33}, {"member": "Ga_Al–O_i", "note": "Its own record has further notes.", "HSE06": 1.35, "DD-r²SCAN": 2.33, "HISS": 1.85, "r²SCAN": 0.65}, {"member": "Ga_Al–Mg_Al", "note": "Its own record has further notes. It's outside the gap in r²SCAN.", "HSE06": 0.35, "DD-r²SCAN": 1.33, "HISS": 0.78}, {"member": "Ga_Al–Si_Al", "note": "0 is never the stable charge. Its own record has further notes.", "HSE06": 7.23, "DD-r²SCAN": 8.52, "HISS": 8.09, "r²SCAN": 6.4}, {"member": "Cl_O–Ga_Al", "note": "0 is never the stable charge.", "HSE06": 6.82, "DD-r²SCAN": 8.06, "HISS": 7.64, "r²SCAN": 5.99}, {"member": "Ca_Al–Ga_Al", "note": "Its own record has further notes. The search for starts, in HSE06 or r²SCAN, met a state well under its own lowest Ca_Al–Ga_Al(+1), at this charge or another, in which the host had rearranged further or another defect had formed. That state wasn't taken as a start.", "HSE06": 0.63, "DD-r²SCAN": 1.6, "HISS": 1.06, "r²SCAN": 0.08}, {"member": "Ga_Al–Zn_Al", "HSE06": 0.61, "r²SCAN": 0.25}, {"member": "Ga_Al–Ga_Al", "HSE06": 0.2, "DD-r²SCAN": 1.22, "HISS": 0.7}, {"member": "Ga_Al–Ge_Al", "note": "0 is never the stable charge.", "HSE06": 5.99, "DD-r²SCAN": 7.25, "HISS": 6.83, "r²SCAN": 5.13}, {"member": "Ga_Al–Y_Al", "note": "Its own record has further notes. It's outside the gap in r²SCAN.", "HSE06": 0.53, "DD-r²SCAN": 1.54, "HISS": 1.0, "r²SCAN": -0.03}, {"member": "Ga_Al–Zr_Al", "note": "0 is never the stable charge. Its own record has further notes.", "HSE06": 6.15, "DD-r²SCAN": 7.13, "HISS": 6.73, "r²SCAN": 5.42}, {"member": "Ga_Al–La_Al", "HSE06": 0.84, "DD-r²SCAN": 1.82, "HISS": 1.29, "r²SCAN": 0.31}, {"member": "Ga_Al–Hf_Al", "note": "0 is never the stable charge.", "HSE06": 6.44, "DD-r²SCAN": 7.53, "HISS": 7.15, "r²SCAN": 5.58}]}, {"quantity": "the mean of the two charges' relaxation energies, in eV", "methods_and_checks": ["DFT, in supercells of 120 to 224 sites, with the screened hybrid HSE06, r²SCAN with 1/ε∞ of exact exchange (DD-r²SCAN), the middle-range hybrid HISS and plain r²SCAN. Each has its own band edges and its own curves, along the line between the two charges' minima. A small v is a vacancy. These missed their lab check: 20 in HSE06, mostly in GaN, were too large by 0.17 eV on average (53% of their mean), as an offset and not a factor, though changes within a host were good to 28%."], "members": [{"member": "Ga_Al", "note": "HSE06's, DD-r²SCAN's and HISS's rest on an extended curve.", "HSE06": 1.39, "DD-r²SCAN": 1.66, "HISS": 1.63}, {"member": "Ga_Al–v_Al", "note": "Its own record has further notes. r²SCAN's rests on an extended curve. In HSE06 Ga_Al–v_Al(0) changes its electronic state on the way to the conduction band, probably as its remaining hole hops to the carrier's atom.", "HSE06": 1.12, "DD-r²SCAN": 1.57, "HISS": 1.57, "r²SCAN": 0.65}, {"member": "Ga_Al–v_O", "note": "+1 is never the stable charge.", "HSE06": 1.81, "DD-r²SCAN": 1.92, "HISS": 1.96, "r²SCAN": 1.75}, {"member": "C_Al–Ga_Al", "note": "0 is never the stable charge. Its own record has further notes. In C_Al–Ga_Al(0), C has left its site.", "DD-r²SCAN": 2.19, "HISS": 2.15, "r²SCAN": 1.98}, {"member": "C_O–Ga_Al", "note": "+1 is never the stable charge. Its own record has further notes.", "HSE06": 3.5, "DD-r²SCAN": 3.73, "HISS": 3.85, "r²SCAN": 3.22}, {"member": "Ga_Al–N_O", "note": "Its own record has further notes.", "HSE06": 3.52, "DD-r²SCAN": 3.88, "HISS": 4.04, "r²SCAN": 2.89}, {"member": "Ga_Al–O_i", "note": "Its own record has further notes. r²SCAN's rests on an extended curve.", "HSE06": 1.66, "DD-r²SCAN": 1.85, "HISS": 1.86, "r²SCAN": 1.42}, {"member": "Ga_Al–Mg_Al", "note": "Its own record has further notes. HSE06's, DD-r²SCAN's and HISS's rest on an extended curve.", "HSE06": 1.28, "DD-r²SCAN": 1.62, "HISS": 1.61}, {"member": "Ga_Al–Si_Al", "note": "0 is never the stable charge. Its own record has further notes. HSE06's, DD-r²SCAN's, HISS's and r²SCAN's rest on an extended curve.", "HSE06": 1.88, "DD-r²SCAN": 2.02, "HISS": 2.07, "r²SCAN": 1.78}, {"member": "Cl_O–Ga_Al", "note": "0 is never the stable charge. HSE06's, DD-r²SCAN's and r²SCAN's rest on an extended curve.", "HSE06": 1.79, "DD-r²SCAN": 1.98, "HISS": 1.95, "r²SCAN": 1.69}, {"member": "Ca_Al–Ga_Al", "note": "Its own record has further notes. HSE06's and r²SCAN's rest on an extended curve.", "HSE06": 1.42, "DD-r²SCAN": 1.66, "HISS": 1.65, "r²SCAN": 0.63}, {"member": "Ga_Al–Zn_Al", "HSE06": 0.77, "r²SCAN": 0.61}, {"member": "Ga_Al–Ga_Al", "note": "HSE06's, DD-r²SCAN's and HISS's rest on an extended curve.", "HSE06": 1.4, "DD-r²SCAN": 1.65, "HISS": 1.64}, {"member": "Ga_Al–Ge_Al", "note": "0 is never the stable charge. HSE06's and r²SCAN's rest on an extended curve.", "DD-r²SCAN": 2.24, "r²SCAN": 1.97}, {"member": "Ga_Al–Y_Al", "note": "Its own record has further notes. HSE06's and r²SCAN's rest on an extended curve.", "HSE06": 1.36, "DD-r²SCAN": 1.67, "HISS": 1.64, "r²SCAN": 0.92}, {"member": "Ga_Al–Zr_Al", "note": "0 is never the stable charge. Its own record has further notes.", "HSE06": 1.17, "DD-r²SCAN": 1.22, "HISS": 1.23, "r²SCAN": 1.12}, {"member": "Ga_Al–La_Al", "note": "r²SCAN's rests on an extended curve.", "HSE06": 1.3, "DD-r²SCAN": 1.61, "HISS": 1.6}, {"member": "Ga_Al–Hf_Al", "note": "0 is never the stable charge.", "HSE06": 1.91, "DD-r²SCAN": 2.0, "HISS": 2.0, "r²SCAN": 1.88}]}, {"quantity": "the classical barrier to capturing an electron, in eV, where the level is in the gap and the curves give one under 2.5", "methods_and_checks": ["DFT, in supercells of 120 to 224 sites, with the screened hybrid HSE06, r²SCAN with 1/ε∞ of exact exchange (DD-r²SCAN), the middle-range hybrid HISS and plain r²SCAN. Each has its own band edges and its own curves, along the line between the two charges' minima. A small v is a vacancy. These missed their lab check: half of 16 in HSE06 were 0.12 to 2.3 eV where the measured activation energy is under 0.09, so a high one doesn't show that the real capture is slow."], "members": [{"member": "Ga_Al", "note": "HSE06's is over 2.5."}, {"member": "Ga_Al–v_Al", "note": "Its own record has further notes. HSE06's is over 2.5. In HSE06 Ga_Al–v_Al(0) changes its electronic state on the way to the conduction band, probably as its remaining hole hops to the carrier's atom."}, {"member": "Ga_Al–v_O", "note": "+1 is never the stable charge."}, {"member": "C_Al–Ga_Al", "note": "0 is never the stable charge. Its own record has further notes. In C_Al–Ga_Al(0), C has left its site."}, {"member": "C_O–Ga_Al", "note": "+1 is never the stable charge. Its own record has further notes. HSE06's, HISS's and r²SCAN's rest on an extended curve.", "HSE06": 0.0, "HISS": 0.01, "r²SCAN": 0.03}, {"member": "Ga_Al–N_O", "note": "Its own record has further notes. HSE06's rests on an extended curve."}, {"member": "Ga_Al–O_i", "note": "Its own record has further notes. HSE06's is over 2.5."}, {"member": "Ga_Al–Mg_Al", "note": "Its own record has further notes. HSE06's is over 2.5."}, {"member": "Ga_Al–Si_Al", "note": "0 is never the stable charge. Its own record has further notes. HSE06's, DD-r²SCAN's, HISS's and r²SCAN's rest on an extended curve.", "DD-r²SCAN": 0.01, "HISS": 0.06}, {"member": "Cl_O–Ga_Al", "note": "0 is never the stable charge. HSE06's, DD-r²SCAN's and r²SCAN's rest on an extended curve.", "HSE06": 0.02, "DD-r²SCAN": 0.01, "HISS": 0.0, "r²SCAN": 0.03}, {"member": "Ca_Al–Ga_Al", "note": "Its own record has further notes. HSE06's is over 2.5."}, {"member": "Ga_Al–Zn_Al", "note": "HSE06's is over 2.5."}, {"member": "Ga_Al–Ga_Al", "note": "HSE06's is over 2.5."}, {"member": "Ga_Al–Ge_Al", "note": "0 is never the stable charge. HSE06's, DD-r²SCAN's, HISS's and r²SCAN's rest on an extended curve.", "HSE06": 0.0, "DD-r²SCAN": 0.07, "HISS": 0.02, "r²SCAN": 0.0}, {"member": "Ga_Al–Y_Al", "note": "Its own record has further notes. HSE06's is over 2.5."}, {"member": "Ga_Al–Zr_Al", "note": "0 is never the stable charge. Its own record has further notes. HSE06's, DD-r²SCAN's and HISS's rest on an extended curve."}, {"member": "Ga_Al–La_Al", "note": "HSE06's is over 2.5."}, {"member": "Ga_Al–Hf_Al", "note": "0 is never the stable charge.", "HSE06": 0.03, "r²SCAN": 0.01}]}, {"quantity": "the classical barrier to capturing a hole, in eV, where the level is in the gap and the curves give one under 2.5", "methods_and_checks": ["DFT, in supercells of 120 to 224 sites, with the screened hybrid HSE06, r²SCAN with 1/ε∞ of exact exchange (DD-r²SCAN), the middle-range hybrid HISS and plain r²SCAN. Each has its own band edges and its own curves, along the line between the two charges' minima. A small v is a vacancy. These missed their lab check: half of 16 in HSE06 were 0.12 to 2.3 eV where the measured activation energy is under 0.09, so a high one doesn't show that the real capture is slow."], "members": [{"member": "Ga_Al", "note": "HSE06's and DD-r²SCAN's rest on an extended curve.", "DD-r²SCAN": 0.03}, {"member": "Ga_Al–v_Al", "note": "Its own record has further notes. HSE06's, DD-r²SCAN's and r²SCAN's rest on an extended curve.", "HSE06": 0.01, "DD-r²SCAN": 0.05, "HISS": 0.0, "r²SCAN": 0.04}, {"member": "Ga_Al–v_O", "note": "+1 is never the stable charge."}, {"member": "C_Al–Ga_Al", "note": "0 is never the stable charge. Its own record has further notes. In C_Al–Ga_Al(0), C has left its site."}, {"member": "C_O–Ga_Al", "note": "+1 is never the stable charge. Its own record has further notes. HSE06's is not found, as the level stops moving.", "r²SCAN": 0.03}, {"member": "Ga_Al–N_O", "note": "Its own record has further notes.", "HSE06": 0.18, "DD-r²SCAN": 0.02, "HISS": 0.14, "r²SCAN": 0.38}, {"member": "Ga_Al–O_i", "note": "Its own record has further notes. HSE06's, DD-r²SCAN's and r²SCAN's rest on an extended curve.", "HSE06": 0.01, "DD-r²SCAN": 0.08, "HISS": 0.0, "r²SCAN": 0.08}, {"member": "Ga_Al–Mg_Al", "note": "Its own record has further notes. HSE06's, DD-r²SCAN's and HISS's rest on an extended curve.", "DD-r²SCAN": 0.01}, {"member": "Ga_Al–Si_Al", "note": "0 is never the stable charge. Its own record has further notes. HSE06's is over 2.5."}, {"member": "Cl_O–Ga_Al", "note": "0 is never the stable charge. HSE06's is over 2.5."}, {"member": "Ca_Al–Ga_Al", "note": "Its own record has further notes. HSE06's, DD-r²SCAN's, HISS's and r²SCAN's rest on an extended curve.", "DD-r²SCAN": 0.01, "HISS": 0.04}, {"member": "Ga_Al–Zn_Al", "HSE06": 0.01, "r²SCAN": 0.05}, {"member": "Ga_Al–Ga_Al", "note": "HSE06's and DD-r²SCAN's rest on an extended curve.", "DD-r²SCAN": 0.02}, {"member": "Ga_Al–Ge_Al", "note": "0 is never the stable charge. HSE06's is over 2.5."}, {"member": "Ga_Al–Y_Al", "note": "Its own record has further notes. HSE06's, DD-r²SCAN's and HISS's rest on an extended curve.", "DD-r²SCAN": 0.0, "HISS": 0.06}, {"member": "Ga_Al–Zr_Al", "note": "0 is never the stable charge. Its own record has further notes. HSE06's is over 2.5."}, {"member": "Ga_Al–La_Al", "note": "DD-r²SCAN's, HISS's and r²SCAN's rest on an extended curve.", "HSE06": 0.01, "DD-r²SCAN": 0.02, "HISS": 0.01, "r²SCAN": 0.05}, {"member": "Ga_Al–Hf_Al", "note": "0 is never the stable charge. HSE06's is over 2.5."}]}]}